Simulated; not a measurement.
{"formula": "Ba3GeO", "space_group": "I4/mcm", "property": "band gap under pressure", "method": {"name": "r²SCAN+rVV10, from cells of slightly less and more volume with the shape and atoms relaxed, at 0 K", "program": "dft", "known_error": "In our tests of r²SCAN on nine mostly stiff crystals without moments, the gap's dE/d ln V was on average 1.0 eV from the measured one and its dE/dP 7 meV per GPa, though a soft crystal's error per GPa can be many times that."}, "caution": "Some of these results are doubtful; see the notes after them.", "values": {"gap_slope_with_pressure_meV_per_GPa": -20.5, "gap_slope_with_log_volume_eV": 0.88, "least_direct_gap_slope_with_log_volume_eV": 0.88, "hydrostatic_bulk_modulus_GPa": 42.7}, "structure": {"cell": {"a": 7.524, "c": 10.747}, "sites": [["Ba", "4a", 0, 0, 0.25], ["Ba", "8h", 0.1987, 0.6987, 0], ["Ge", "4b", 0, 0.5, 0.25], ["O", "4c", 0, 0, 0]], "relaxed_in": "r²SCAN+rVV10", "starting_structure": "a calculated one from the Open Quantum Materials Database"}, "ground_state": {"method": "r²SCAN+rVV10", "program": "dft", "energy_above_hull_meV_per_atom": 9, "band_gap_eV": 0.17, "magnetic_order": "none"}, "notes_on_the_results": {"notes": ["With 1% less and more volume (steps of 0.01 in ln V), and the shape and atoms relaxed, the pressure changes by +0.44 and −0.42 GPa, which is a bulk modulus of 42.7 GPa. Each 1% of volume changes a by 0.37% and c by 0.26%.", "The r²SCAN+rVV10 gap changes by −9 meV when squeezed and by +9 meV when stretched, so dE/d ln V is 0.88 eV and dE/dP is −20.5 meV per GPa.", "The gap stays direct, so the least direct gap has nearly the same slope.", "Its elastic constants didn't settle whether the structure is mechanically stable, and these results are for it with its symmetry kept.", "A slope of under 1 eV in the volume is within the method's error, so even its sign is unsure.", "The remaining notes are on the crystal's structure and ground state.", "The crystal lies 9 meV per atom above another structure of this formula, one from the Materials Project in space group Pnma.", "In r²SCAN+rVV10, a gap as narrow as this crystal's is often half the real one, or less."]}, "run_times": {"this_property": ["r²SCAN+rVV10 relaxation in a fixed cell, 5 runs (10 atoms, 5×5×5 k-mesh): from 5 s (1 step) to 21 s (2 steps) on 16 vCPUs, summing to 55 s.", "r²SCAN+rVV10 single point with band energies, 3 runs (10 atoms, 75 k-points, bands at 59 k-points): 7 s each on 16 vCPUs (AMD EPYC), summing to 21 s.", "Together these used 20 vCPU-minutes."]}}